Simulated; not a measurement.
{"formula": "Mg4NiPd", "space_group": "P4/mmm", "property": "Bader charges", "method": {"name": "r²SCAN, with Bader's analysis of the density", "program": "our DFT code", "known_error": "In our tests on over 100 crystals, our DFT code's and VASP's mean charges of an element differed by 0.01 e in the median, and by about 0.3 e at most, in perchlorates, where our DFT code's match a calculation with all the electrons."}, "notes": ["A Bader charge is not an oxidation state: in a salt it's usually smaller, and in an alloy it also counts how the atoms share the space.", "Our own script averages the atoms' charges, and gives any maximum of the density on a bond between two like atoms of a non-metal or metalloid to those atoms.", "Electrons between the atoms, as in an electride, count as an atom's unless the density has a maximum there."], "values": {"mean_charges_e": {"Mg": 1.41, "Ni": -2.91, "Pd": -2.73}, "mean_basin_volumes_Å3": {"Mg": 7.5, "Ni": 36.0, "Pd": 36.6}}, "structure": {"cell": {"a": 3.152, "c": 10.336}, "sites": [["Mg", "2g", 0, 0, 0.3503], ["Mg", "2h", 0.5, 0.5, 0.1381], ["Ni", "1a", 0, 0, 0], ["Pd", "1d", 0.5, 0.5, 0.5]], "relaxed_in": "r²SCAN", "starting_structure": "a calculated one from the Alexandria database"}, "ground_state": {"method": "r²SCAN", "program": "our DFT code", "energy_above_hull_meV_per_atom": 38, "magnetic_order": "none"}, "run_times": {"this_property": ["Our DFT code, r²SCAN single point with Bader charges (6 atoms, 864 k-points): 16 s on 4 vCPUs (AMD EPYC)."]}}